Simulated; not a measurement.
{"formula": "Ca2SiS4", "space_group": "Pnma", "property": "point defect", "of": {"defect": "Si vacancy"}, "method": {"name": "r²SCAN supercell at one k-point, searched from several starting structures in PBEsol, corrected for its size, and set against HSE06's band edges", "program": "VASP 6.6.1, with our DFT code for the band edges and the permittivity, and pydefect 0.10.1 for the correction"}, "notes": ["Charges from +2 to −4 were calculated, in a supercell of 56 atoms whose images lie 10.3 Å apart. There, at one mean-value k-point, away from Γ, VASP relaxed 49 defect structures with PBEsol, and then, with r²SCAN, the best at each charge that the defect held. A relaxation stops, often at its first step in the second functional, once it is predicted to gain under 4 meV more in the first or 8 meV in the second, and that gain is counted. One that runs out of steps may have up to 50 meV left. The size correction (after Kumagai and Oba) uses a static permittivity of 7.5 to 8.0 by axis.", "At a charge of −2 or above, the vacancy's holes can bond the anions around it in many ways. So further starting structures brought those anions together, or moved one towards the empty site. The most promising new structures, if any, were also relaxed in r²SCAN, and count where it finds them clearly lower. A still lower one isn't ruled out.", "The remaining notes are on the crystal's structure and ground state.", "The gap in r²SCAN is typically 20 to 30% too narrow, by our tests."], "caution": "Some of these results are doubtful; see the notes after them.", "structure": {"cell": {"a": 13.585, "b": 8.19, "c": 6.218}, "sites": [["Ca", "4a", 0, 0, 0], ["Ca", "4c", 0.227, 0.25, 0.4828], ["Si", "4c", 0.4067, 0.25, 0.9055], ["S", "4c", 0.0532, 0.25, 0.7223], ["S", "4c", 0.4074, 0.25, 0.2455], ["S", "8d", 0.167, 0.5438, 0.2688]], "relaxed_in": "r²SCAN", "starting_structure": "a calculated one from the Materials Project"}, "values": {"host_band_gap_eV": 4.25, "stable_charges": [2, 0, -2, -3, -4], "further_charges_may_be_stable": true, "transition_levels": [{"charges": "+2/0", "above_valence_band_eV": 1.55, "below_conduction_band_eV": 2.7}, {"charges": "0/-2", "above_valence_band_eV": 2.59, "below_conduction_band_eV": 1.66}, {"charges": "-2/-3", "above_valence_band_eV": 2.94, "below_conduction_band_eV": 1.31}, {"charges": "-3/-4", "above_valence_band_eV": 3.01, "below_conduction_band_eV": 1.24}], "formation_energy_with_fermi_level_at_valence_band_top_eV": {"+2": -0.19, "+1": 1.41, "0": 2.91, "-1": 5.57, "-2": 8.09, "-3": 11.03, "-4": 14.04}, "formation_energy_with_fermi_level_in_mid_gap_eV": 2.91, "growth_for_these_energies": {"favours_the_defect": "most", "chemical_potentials_from_elements_at_0_K_eV": {"Si": -2.56}, "in_equilibrium_with": ["elemental S", "solid CaS from the Materials Project"]}, "opposite_growth": {"chemical_potentials_from_elements_at_0_K_eV": {"Si": 0.0}, "in_equilibrium_with": ["elemental Si"], "adds_to_formation_energy_eV": 2.56}, "unpaired_electrons": {"+2": 0, "0": 0, "-2": 0, "-3": 1, "-4": 0}, "capture_of_a_carrier": {"charge_before": -2, "captures": "hole", "zero_phonon_line_eV": 2.52, "relaxation_energy_eV": 0.94, "mean_phonon_energy_meV": 20, "huang_rhys_factor": 47.0, "classical_barrier_to_nonradiative_capture_eV": 0.67, "emission_peak_if_radiative_eV": 1.59, "emission_width_at_300_K_eV": 0.53}}, "ground_state": {"method": "r²SCAN", "program": "our DFT code", "energy_above_hull_meV_per_atom": 0, "magnetic_order": "none"}, "notes_on_the_results": {"notes": ["Aligned by the mean electrostatic potential, HSE06's valence-band top lies 0.44 eV below r²SCAN's, and its conduction-band bottom 0.26 eV above r²SCAN's, whose gap is 3.55 eV with the supercell's settings. Unless it is said below, a deep level stays put while those edges move, so its depth changes by that edge's shift.", "The level (+2/0) takes more than one electron at once, but there the charge +1 lies 0.04 eV higher, so near that a negative U isn't shown. The level (0/−2) takes more than one electron at once, but there the charge −1 lies 0.06 eV higher, so near that a negative U isn't shown.", "At a charge of −4, one S atom nearby moves 1.6 Å away from the site, and then has 4 Ca at 2.64 to 3.20 Å. At a charge of −3, with one unpaired electron and 83% of the atoms' spin on two S, one S atom nearby moves 1.6 Å away from the site, and then has 4 Ca at 2.66 to 3.10 Å. At a charge of −2, one S atom nearby moves 1.8 Å away from the site, and then has 4 Ca at 2.64 to 3.03 Å, and two S have formed a bond of 2.12 Å. At a charge of 0, one S atom nearby moves 2.5 Å, into the empty site, and then has 2 S at 2.07 to 2.10 Å, while one other S atom moves 1.9 Å away from the site. At a charge of +2, one S atom nearby moves 2.2 Å, into the empty site, and then has 3 S at 2.07 Å.", "At a charge of −2 the defect can capture a hole from the valence-band top, which frees 2.52 eV. The atoms then move, by 9.1 amu^½ Å in mass-weighted distance, and give 0.94 eV to phonons, so the emission peaks at 1.59 eV. Of that relaxation, 0.22 eV is the correction for the cell's size, mostly for the ions' polarisation beyond it. The motion and its forces are only those within the cell. By the forces that set off that motion, the phonons' mean energy is 20 meV, and so the Huang–Rhys factor is 47. That makes the band 0.32 eV wide at half its height in the cold, and 0.53 eV at 300 K. The two states' parabolas cross 0.67 eV up, which is the classical barrier to capture without light. Any error in HSE06's gap passes into these energies. This capture is at the level (−1/−2), 2.52 eV above the valence-band top and 1.73 eV below the conduction-band bottom. That isn't among the levels above, since the state at a charge of −1 misses being stable by 0.06 eV where it comes nearest. In that state, with one unpaired electron and 82% of the atoms' spin on two S, one S atom nearby moves 1.9 Å away from the site, and then has 4 Ca at 2.61 to 2.98 Å, while one other S atom moves 1.8 Å towards the site, and two S have formed a bond of 2.07 Å. Stiff modes rule the phonons' mean energy, so the Huang–Rhys factor is a lower bound. The hole is taken from its band's edge, though by this method it first traps itself in this crystal, by 0.21 eV, which would lower the zero-phonon line by as much. In our tests in GaN, this method's emission peaks were 0.15 to 0.9 eV too low.", "With the Fermi level less than 0.09 eV above the valence-band top, or less than 0.74 eV below the conduction-band bottom, its energy is below zero, so it would form until it had pushed the Fermi level back.", "The size correction reaches 3.8 eV, so the energy at a charge of −3 and −4 is less sure. The charge −3 is stable by only 0.04 eV, which is within this method's error, so it may not be stable at all. At a charge of +2 it has in effect become S on Si's site beside a vacancy of S. No barrier to that change was calculated, so a plain vacancy may persist, with other levels. Only the nearest neighbours are listed, so longer bonds may be left out. HSE06 often makes so wide a gap too narrow, by a few tenths of an eV or, in the widest, by over 2 eV, so levels may lie further from one edge or both than is given, and one just inside the true gap may be missed. The edges' error also passes into the formation energies of charged states, and of those with a shallow or localised carrier.", "The remaining notes are on the crystal's structure and ground state.", "Learned potentials relaxed some other structures of this formula and put them higher, and DFT didn't calculate them, so one may still be lower."], "on_the_method": {"known_error": "This sort of defect wasn't checked systematically, but donors' levels deeper than 0.1 eV were 0.4 eV from measured ones on average, and anion vacancies' 0.6 eV; formation energies were 0.5 eV off for Schottky and Frenkel pairs, nearly all in halides, and a like calculation of neutral oxygen vacancies was 0.8 eV off."}}, "run_times": {"this_property": ["Our DFT code, r²SCAN single point (28 atoms, 18 k-points): 15 s on 4 vCPUs (Intel Xeon 6975P-C).", "Our DFT code, HSE06 single point with band energies (28 atoms, 8 k-points, bands at 1 k-point): 2.2 min on 16 vCPUs (AMD EPYC).", "Our DFT code, r²SCAN single point with band energies (28 atoms, 32 k-points, bands at 4 k-points): 11 s on 16 vCPUs (AMD EPYC).", "Our DFT code, r²SCAN DFPT Γ-point phonons, permittivity and Born charges with their ground state (28 atoms, 18 k-points, further k-points of its own for the field's response): 91 s on 16 vCPUs (AMD EPYC).", "pydefect, finite-size charge corrections, 48 runs: 2 to 3 s each on 4 vCPUs (AMD EPYC), summing to 1.8 min.", "Its runs, timed or not, include those on the perfect crystal, and any on an element, but not those behind its hull of competing phases."]}}